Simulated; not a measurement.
{"formula": "Ta2O5", "space_group": "C2/c", "property": "point defect", "of": {"defect": "Al on Ta's site"}, "method": {"name": "HSE06 supercell at one k-point, with the atoms relaxed from where r²SCAN left them after a search in PBEsol, and corrected for its size, with r²SCAN's changes of energy in a larger supercell of 168 atoms", "program": "VASP 6.6.1, with our DFT code for the band gap and the permittivities, and pydefect 0.10.1 for the correction", "known_error": "This sort of defect wasn't checked systematically, but donors' levels deeper than 0.1 eV were 0.3 eV from measured ones on average, and anion vacancies' 0.5 eV; those tests had no larger supercell and no relaxation in the hybrid. This method failed a later check on impurities of many sorts, though it would have passed without the cases in Ge. It missed 11 of 52 measured levels, and we allowed at most a fifth. With each missed one put at a band edge, it was off by 17% of the gap on average, and a guess of mid-gap by 24%. That leaves out 54 more, which it hadn't settled or hadn't been run for. Of the 33 in hosts other than Ge it missed 2, and was off by 9%, against that guess's 24%."}, "notes": ["Charges from 0 to −2 were calculated, in a supercell of 70 atoms whose images lie 9.7 Å apart. There, at one mean-value k-point, away from Γ, VASP relaxed 28 defect structures with PBEsol, and then, with r²SCAN, the best at each charge that the defect held. A relaxation stops, often at its first step in the second functional, once it is predicted to gain under 4 meV more in the first or 8 meV in the second, and that gain is counted. One that runs out of steps may have up to 50 meV left. The size correction (after Kumagai and Oba) uses a static permittivity of 20 to 47 by axis.", "This Al has no valence electron left to give once the defect's charge is −2, so at 0 the further holes are on the host's atoms. Only the nearest neighbours are listed, so longer bonds may be left out.", "The remaining notes are on the crystal's structure and ground state.", "In a wide-gap oxide of Ti, V, Nb, Ta, Mo or W, the gap in r²SCAN is typically 0 to 15% below the measured edge of absorption, by our tests."], "caution": "Some of these results are doubtful; see the notes after them.", "structure": {"cell": {"a": 12.82, "b": 4.867, "c": 5.534, "beta": 103.83}, "sites": [["Ta", "8f", 0.1403, 0.2463, 0.2653], ["O", "4e", 0, 0.1032, 0.25], ["O", "8f", 0.1103, 0.4452, 0.975], ["O", "8f", 0.2049, 0.0707, 0.6276]], "relaxed_in": "r²SCAN", "starting_structure": "a calculated one from the Open Quantum Materials Database"}, "values": {"host_band_gap_eV": 4.7, "stable_charges": [0, -1, -2], "further_charges_may_be_stable": true, "transition_levels": [{"charges": "0/-1", "above_valence_band_eV": 1.12, "below_conduction_band_eV": 3.58}, {"charges": "-1/-2", "above_valence_band_eV": 1.26, "below_conduction_band_eV": 3.44}], "capture_of_a_carrier": {"charge_before": -1, "captures": "electron", "zero_phonon_line_eV": 3.44, "relaxation_energy_eV": 1.75, "mean_phonon_energy_meV": 55, "huang_rhys_factor": 32.1, "classical_barrier_to_nonradiative_capture_eV": 0.41, "emission_peak_if_radiative_eV": 1.69, "emission_width_at_300_K_eV": 0.82}}, "ground_state": {"method": "r²SCAN", "program": "our DFT code", "energy_above_hull_meV_per_atom": 0, "magnetic_order": "none"}, "notes_on_the_results": {"notes": ["VASP then relaxed the perfect cell and three of the defect's structures in HSE06, on the same lattice. The perfect cell's atoms moved by up to 0.04 Å, which gained 0.08 eV, and the defect's structures were given the same moves beforehand. The valence-band top is the perfect cell's highest level, moved by r²SCAN's step from its k-point to the true top. The gap of 4.70 eV is HSE06's by our DFT code on r²SCAN's structure, plus the 0.01 eV by which relaxing widened it at the cell's k-point. These values leave out spin–orbit coupling, which narrows the ground state's gap by 0.04 eV.", "With r²SCAN, VASP also relaxed the states that are stable or nearly so in a larger supercell, of 168 atoms whose images lie 12.8 Å apart, and corrected them likewise. That changed their energies by +0.05 eV at 0, +0.05 eV at −1 and +0.10 eV at −2. HSE06 wasn't run in that cell, and its energies at those charges are given the same changes.", "As the Fermi level rises through the gap, the defect's charge goes from 0 to −1, then −2. (0/−1) lies 1.12 eV above the valence-band top and 3.58 eV below the conduction-band bottom. (−1/−2) lies 1.26 eV above the valence-band top and 3.44 eV below the conduction-band bottom. No positive state was found to be stable in the gap.", "Counting from the valence-band top, the study from r²SCAN's energies, in HSE06's gap of 4.69 eV on r²SCAN's structure, has (0/−1) at 0.90 eV; (−1/−2) at 1.25 eV.", "At a charge of −2, it has 6 O at 1.83 to 2.04 Å, where Ta had 6 O at 1.83 to 2.15 Å. At a charge of −1, with one unpaired electron and 80% of the atoms' spin on one O, it has 6 O at 1.87 to 2.02 Å, where Ta had 6 O at 1.83 to 2.15 Å. At a charge of 0, it has 6 O at 1.79 to 2.10 Å, where Ta had 6 O at 1.83 to 2.15 Å, and two O have formed a bond of 1.48 Å.", "The defect's own relaxation in HSE06 gained 0.03 eV at 0, 0.02 eV at −1 and 0.02 eV at −2.", "At a charge of −1 the defect can capture an electron from the conduction-band bottom, which frees 3.44 eV. The atoms then move, by 3.8 amu^½ Å in mass-weighted distance, and give 1.75 eV to phonons, so the emission peaks at 1.69 eV. Of that relaxation, 0.38 eV is the correction for the cell's size, mostly for the ions' polarisation beyond it. The motion and its forces are only those within the cell. By the forces that set off that motion, the phonons' mean energy is 55 meV, and so the Huang–Rhys factor is 32. That makes the band 0.73 eV wide at half its height in the cold, and 0.82 eV at 300 K. The two states' parabolas cross 0.41 eV up, which is the classical barrier to capture without light. Any error in HSE06's gap passes into these energies. Stiff modes rule the phonons' mean energy, so the Huang–Rhys factor is a lower bound. In our one test, HSE06 put the emission of C in GaN 0.6 eV too low.", "No run was made at a positive charge, since the search stops where PBEsol shows no level of the defect's own for more holes, so such a state isn't ruled out.", "The charge −1 is stable by only 0.07 eV, which is within this method's error, so it may not be stable at all. In such a compound of Ta, HSE06's gap may be too wide as well as too narrow, and the levels' depths err with it.", "The functionals r²SCAN and HSE06 agree that this defect can turn negative (an acceptor level), and that it is stable at a charge of 0, −1 and −2. A level counts here however deep it is, and needn't dope the crystal. Further charges may be stable in each. Of the levels that can be compared, (0/−1) differs most: r²SCAN and HSE06 put it 19% and 24% of the way up their gaps, and differ by 5% of the gap. These results aren't independent: the hybrid starts from r²SCAN's structures and spins and tries no other charge, and r²SCAN takes HSE06's band edges. The defect wasn't calculated in DD-RSH-CAM.", "Across a series of dopants on Ta's site in this crystal, r²SCAN, HSE06 and DD-RSH-CAM mostly agree on the trend of the levels that all three give as values. Among 12 dopants, 37 pairs of those levels have the same charges and lie at least 5% of the gap apart in some functional, and all three put 31 of these pairs in the same order. That leaves out any level that one of them doesn't settle, on which they may agree less. On whether a dopant can turn positive, negative, both or neither anywhere in the gap, they agree for 11 of the 12 whose stable charges all three give."]}, "run_times": {"this_property": ["Our DFT code, r²SCAN single point (14 atoms, 60 k-points): 4 s on 4 vCPUs (AMD EPYC).", "Our DFT code, HSE06 single point with band energies (14 atoms, 36 k-points, bands at 7 k-points): 61 s on 16 vCPUs (AMD EPYC).", "Our DFT code, r²SCAN single point with band energies (14 atoms, 120 k-points, bands at 4 k-points): 8 s on 4 vCPUs (AMD EPYC).", "Our DFT code, r²SCAN DFPT Γ-point phonons, permittivity and Born charges with their ground state (14 atoms, 60 k-points, further k-points of its own for the field's response): 23 s on 16 vCPUs (AMD EPYC).", "pydefect, finite-size charge corrections, 15 runs: 2 to 4 s each on 4 vCPUs, summing to 35 s.", "Its runs, timed or not, include those on the perfect crystal, and the semilocal search for the defect's structures."]}}